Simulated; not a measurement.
{"film": "amorphous In–Ga–Zn oxide (In:Ga:Zn = 1:4:1)", "defect": "one H in an oxygen vacancy", "method": "Plane-wave PAW DFT in VASP 6.6.1, with the potentials In_d, Ga_d_GW, Zn, O and H, at 450 eV, in a periodic amorphous cell of about 72 metal atoms, made self-consistent at the one k-point (¼, ¼, ¼). Each run begins with a rough one in PBEsol, which in a charged cell gives a BRMIX warning, as it starts from neutral atoms. Every run is a single point at a structure that r²SCAN relaxed in our DFT code, in a cell that a learned potential had quenched. A defect's structure is a minimum from a search about one site. It needn't be the lowest there, nor its charge the stable one. The cell has one defect for about 100 O, and a uniform background cancels any charge. Its O are matched to the perfect film's by the least movement, which also names any vacant site, and a distance from the defect is from the nearest of that site and its H. r²SCAN and LAK are meta-GGAs, and HSE06 is a screened hybrid. A hyperfine coupling, as ESR or ENDOR sees it, is between the cell's one unpaired electron and a nucleus, with the atoms at rest, scalar relativity and no spin–orbit coupling. It has an isotropic (Fermi contact) part and a dipolar one, and its principal values include both. The core's polarisation is included for O, and left out for the metals. The nuclear g-factors are 5.586 for ¹H, −0.758 for ¹⁷O, 1.231 for ¹¹⁵In, 1.344 for ⁶⁹Ga and 0.350 for ⁶⁷Zn, from PySCF's table. An atom's spin is that within its own sphere, so the atoms' spins add up to less than one, and H's small sphere holds only about 37% of a neutral H atom's. The spread is the share of the atoms over which the spin lies, by the participation ratio of their spins' sizes. The pattern's standard deviation is that in field of all the ESR lines together, resolved splittings included, from the couplings of all the cell's In, Ga and H, taken as those isotopes, over all directions, at a g of 2 and in a much greater field. It isn't one line's width, and where one nucleus gives most of it, ESR may see separate lines. In, Ga and Zn count as bonded to O within 2.65, 2.35 and 2.5 Å, and to H within 2.45, 2.2 and 2.25, and H to O within 1.3.", "film's_making": "The film is modelled by 8 cubic, periodic and stoichiometric cells of 174 atoms, with no surface and no hydrogen of their own. A learned potential cooled each from a melt, at 10 K/ps from 1,900 to 700 K, at no pressure. r²SCAN relaxed the cells to zero pressure, though a cube keeps a shear stress of about 1 GPa, and aged them: it put a vacancy (neutral, and +2) or a proton at each O, or a hydride beside each metal atom, relaxed, undid that and relaxed again, and kept any form that was over 0.04 eV lower with no O–O or metal–metal bond. A wider search can still find lower ones. A sputtered or ALD film isn't made so, and its structure may differ.", "known_errors": "Such a form is almost never the stable one, and many sites have none. Of about 2,100, 99% lay over the mean of the two neighbouring charges in HSE06, and a neutral H atom by 1.7 to 3.2 eV. In eight small radicals in r²SCAN, each element's largest principal values were on average within 3% of those of PySCF with all electrons. In another, whose spin lies in a p orbital of O, r²SCAN's isotropic part there was 50% too large, and HSE06's 4%. At a Zn with spin in its d shell, the core's term that is left out can exceed the isotropic coupling. In six defects' cells in r²SCAN, four k-points moved the largest isotropic coupling by at most 3%, though in three the gap closed, so a larger cell, which wasn't tried, might not hold the electron so. LAK's and HSE06's values are at r²SCAN's structure, and would differ at their own. No second code has repeated a film.", "lab_check": "Against the largest principal values at ten nuclei, of interstitial Zn in ZnSe, H in CaF₂, muonium in MgO and the radicals ZnH, GaO and InO, HSE06's median miss was 5%, with eight within 30%, which passes our bars of 15% and three quarters. r²SCAN's was 5%, and LAK's 6%. But the only Ga and In among them, in GaO and InO, were 46 and 68% too small in HSE06, 30 and 44% in r²SCAN, and 10 and 12% in LAK. We found no measured coupling of a vacancy, or in a film.", "series": "Hyperfine couplings: single H atoms in oxygen vacancies in amorphous In–Ga–Zn oxide (In:Ga:Zn = 1:4:1)", "cell": {"name": "cell 5, site 85", "atoms_with_no_defect": "In12 Ga48 Zn12 O102", "side_Å": 12.86, "film's_density_g/cm³": 5.53}, "charge": "0", "hydrogen_is": "a hydroxyl", "metals_about_the_vacant_site_in_the_perfect_film": "InGa2", "atoms_within_4_Å_of_the_defect_or_described_below,_by_their_numbers_in_this_cell,_xyz_in_Å": "the vacant site: -1.38 2.12 -1.53; H 173: 0.00 0.00 0.00; O 87: 0.15 -0.66 0.69; Ga 39: -2.26 1.61 -0.51; In 8: -0.27 3.41 -1.30; Ga 43: -1.98 1.81 -3.14; Ga 18: 2.05 -1.03 0.75; O 117: 1.24 0.69 -2.04; O 148: -2.41 -0.28 -0.59; O 73: -0.40 2.44 -3.86; In 2: -1.82 -1.75 1.01; O 76: -4.01 2.31 -0.76; O 113: 1.20 2.09 1.45; O 150: -3.16 3.23 -3.41; O 93: -1.99 1.83 1.34; Ga 16: -0.39 1.89 2.30; O 83: 2.03 -1.99 -1.00; In 4: 0.84 -1.38 -2.63; O 82: 3.07 0.55 0.15; O 157: -2.53 0.17 -3.81; Ga 34: 2.47 1.71 -1.17; Ga 15: -4.29 3.68 -1.99; O 116: -0.47 5.26 -2.17; Ga 52: -2.51 -1.02 -2.29; O 168: -1.08 -2.16 -2.44; O 158: 1.82 3.38 -0.98; Zn 63: 1.22 1.34 -3.90; O 141: 0.18 4.68 0.55; O 99: 1.86 -2.76 1.49; O 78: 2.57 -0.43 2.58; O 156: -2.38 -0.79 2.77; O 133: -0.32 0.72 3.70; O 88: -0.85 -3.32 2.02; Ga 23: -2.81 -0.26 -5.63", "about_this_form": ["In r²SCAN this form's highest filled level lies over the conduction edge or within 0.3 eV of it, so in a larger cell the band may take its electrons."], "electrons": "three more than O²⁻, OH⁻, H⁻ and H₂ need", "spin's_spread": {"r²SCAN": 0.046, "LAK": 0.04, "HSE06": 0.037}, "atom_with_the_most_spin_in_its_sphere": {"r²SCAN": "Ga 43", "LAK": "Ga 43", "HSE06": "Ga 43"}, "nuclei,_which_are_any_H_and_the_atoms_with_the_most_spin_or_contact_density": [{"nucleus": "¹H of atom 173", "neighbours_(and_how_many_O_each_metal_has)": "nearest O at 0.966 and 2.48 Å; its O has Ga at 1.94 Å (6 O), In at 2.28 Å (6 O)", "spin_in_s,_p_and_d": {"r²SCAN": "0.000 0.000 0.000", "LAK": "0.000 0.000 0.000", "HSE06": "0.000 0.000 0.000"}, "isotropic_coupling_MHz": {"r²SCAN": -0.2, "LAK": -0.1, "HSE06": -0.2}, "principal_values_MHz": {"r²SCAN": [-0.7, -1.6, 1.8], "LAK": [-0.6, -1.6, 1.8], "HSE06": [-0.8, -1.8, 2.0]}}, {"nucleus": "⁶⁹Ga of atom 43", "neighbours": "O at 1.84, 1.86 and 1.86 Å; nearest metal Ga at 2.66 Å", "from_the_defect_Å": 1.75, "in_the_perfect_film": "O at 1.82, 1.83, 1.84 and 1.86 Å; nearest metal In at 3.02 Å", "moved_from_there_Å": 0.17, "spin_in_s,_p_and_d": {"r²SCAN": "0.088 0.070 0.006", "LAK": "0.097 0.077 0.004", "HSE06": "0.096 0.076 0.008"}, "isotropic_coupling_MHz": {"r²SCAN": 1761, "LAK": 1910, "HSE06": 1900}, "principal_values_MHz": {"r²SCAN": [1716, 1717, 1851], "LAK": [1858, 1860, 2013], "HSE06": [1850, 1851, 1998]}}, {"nucleus": "¹¹⁵In of atom 8", "neighbours": "O at 2.06, 2.12 and 2.28 Å; nearest metal Ga at 2.80 Å", "from_the_defect_Å": 1.72, "in_the_perfect_film": "O at 2.01, 2.04, 2.09, 2.34 and 2.46 Å; nearest metal Ga at 3.02 Å", "moved_from_there_Å": 0.64, "spin_in_s,_p_and_d": {"r²SCAN": "0.115 0.039 -0.001", "LAK": "0.128 0.044 -0.005", "HSE06": "0.138 0.038 0.001"}, "isotropic_coupling_MHz": {"r²SCAN": 3808, "LAK": 4237, "HSE06": 4068}, "principal_values_MHz": {"r²SCAN": [3766, 3772, 3885], "LAK": [4187, 4195, 4330], "HSE06": [4025, 4029, 4151]}}, {"nucleus": "¹⁷O of atom 157", "neighbours_(and_how_many_O_each_metal_has)": "Ga at 1.86 Å (3 O), Ga at 1.89 Å (4 O), Ga at 1.93 Å (4 O)", "from_the_defect_Å": 3.22, "in_the_perfect_film": "Ga at 1.82 Å (4 O), Ga at 1.93 Å (4 O), Ga at 1.94 Å (4 O)", "moved_from_there_Å": 0.13, "spin_in_s,_p_and_d": {"r²SCAN": "0.013 0.031 0.000", "LAK": "0.012 0.036 0.000", "HSE06": "0.013 0.032 0.000"}, "isotropic_coupling_MHz": {"r²SCAN": -120, "LAK": -121, "HSE06": -124}, "principal_values_MHz": {"r²SCAN": [-113, -114, -133], "LAK": [-114, -115, -134], "HSE06": [-117, -117, -139]}}, {"nucleus": "¹⁷O of atom 148", "neighbours_(and_how_many_O_each_metal_has)": "Ga at 1.86 Å (4 O), Ga at 1.90 Å (3 O), In at 2.25 Å (6 O)", "from_the_defect_Å": 2.49, "in_the_perfect_film": "Ga at 1.83 Å (4 O), Ga at 1.84 Å (4 O), In at 2.27 Å (6 O)", "moved_from_there_Å": 0.24, "spin_in_s,_p_and_d": {"r²SCAN": "0.005 0.022 0.000", "LAK": "0.005 0.023 0.000", "HSE06": "0.005 0.022 0.000"}, "isotropic_coupling_MHz": {"r²SCAN": -47.1, "LAK": -46.6, "HSE06": -49.6}, "principal_values_MHz": {"r²SCAN": [-41.8, -42.4, -57.0], "LAK": [-41.3, -42.2, -56.4], "HSE06": [-44.1, -44.5, -60.1]}}, {"nucleus": "⁶⁹Ga of atom 39", "neighbours": "O at 1.88, 1.90 and 1.90 Å; nearest metal Ga at 2.66 Å", "from_the_defect_Å": 1.44, "in_the_perfect_film": "O at 1.81, 1.83, 1.83 and 1.87 Å; nearest metal Ga at 3.14 Å", "moved_from_there_Å": 0.4, "spin_in_s,_p_and_d": {"r²SCAN": "-0.009 0.013 0.018", "LAK": "-0.018 0.005 0.021", "HSE06": "-0.009 0.017 0.021"}, "isotropic_coupling_MHz": {"r²SCAN": -182, "LAK": -359, "HSE06": -184}, "principal_values_MHz": {"r²SCAN": [-145, -199, -204], "LAK": [-315, -374, -387], "HSE06": [-142, -203, -208]}}, {"nucleus": "⁶⁹Ga of atom 23", "neighbours": "O at 1.84, 1.86, 1.88 and 1.89 Å; nearest metal Ga at 3.14 Å", "from_the_defect_Å": 4.95, "in_the_perfect_film": "O at 1.83, 1.86, 1.88 and 1.93 Å; nearest metal Ga at 3.15 Å", "moved_from_there_Å": 0.09, "spin_in_s,_p_and_d": {"r²SCAN": "0.012 0.006 0.001", "LAK": "0.011 0.006 0.001", "HSE06": "0.011 0.007 0.001"}, "isotropic_coupling_MHz": {"r²SCAN": 248, "LAK": 225, "HSE06": 208}, "principal_values_MHz": {"r²SCAN": [244, 244, 257], "LAK": [220, 220, 234], "HSE06": [203, 203, 217]}}], "ESR_pattern's_standard_deviation_mT": {"whole": {"r²SCAN": 398.3, "LAK": 442.4, "HSE06": 425.0}, "without_the_nucleus_that_adds_most": {"r²SCAN": 77.0, "LAK": 81.1, "HSE06": 79.6}}, "run_times": ["r²SCAN single point with spin, and hyperfine couplings, in VASP (174 atoms): 2,048 s on 16 vCPUs (AMD EPYC).", "LAK single point with spin, and hyperfine couplings, in VASP (174 atoms): 2,501 s on 16 vCPUs (AMD EPYC).", "HSE06 single point with spin, and hyperfine couplings, in VASP (174 atoms): 4,636 s on 32 vCPUs (AMD EPYC)."]}